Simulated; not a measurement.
{"formula": "Rb2Gd2Te3S", "space_group": "P3m1", "property": "magnetic ground state among collinear orders", "method": {"name": "r²SCAN+rVV10", "program": "dft", "known_error": "On compounds whose moments are Gd's in our tests, it told rightly whether a magnet has a net moment or is an antiferromagnet in 74 of 88, and gave a net moment to 14 of the 68 antiferromagnets. Its competing phases and elements may have used any of our builds. Put on one zero, their energies agreed within 0.13 meV per atom in nine of ten, but about one magnetic run in fifty ended in another state."}, "notes": ["The moments are spins alone, and a site's is that within a sphere whose radius is about 0.4 of its atom's shortest bond.", "A label such as Gd1 counts that element's sites, in the structure's order.", "The values with spin–orbit coupling rest on a further run, with no atom moved and the spins started along c. All the others leave it out.", "The gap in r²SCAN+rVV10 is typically 20 to 30% too narrow, by our tests.", "With spin–orbit coupling a gap in r²SCAN+rVV10 is usually too narrow, so it needn't be nearer the real one than the gap without.", "The nearest spins form triangles, whose three spins can't all be opposed. So a non-collinear order, which this search leaves out, may be lower."], "caution": "Some of these results are doubtful; see the notes after them.", "structure": {"cell": {"a": 4.394, "c": 16.581}, "sites": [["Rb", "1a", 0, 0, 0], ["Rb", "1b", "1/3", "2/3", 0.4789], ["Gd", "1c", "2/3", "1/3", 0.2176], ["Gd", "1c", "2/3", "1/3", 0.7397], ["Te", "1a", 0, 0, 0.3262], ["Te", "1a", 0, 0, 0.6329], ["Te", "1b", "1/3", "2/3", 0.8469], ["S", "1b", "1/3", "2/3", 0.1374]], "relaxed_in": "r²SCAN+rVV10", "starting_structure": "a calculated one from the Open Quantum Materials Database"}, "values": {"magnetic_order": "antiferromagnetic", "kind_of_order_is_decided_in_this_method": false, "net_moment_μB_per_formula_unit": 0.0, "site_moments_μB": {"Gd1": [6.99, -6.99], "Gd2": [7.03, -7.03]}, "with_spin_orbit": {"sizes_of_spin_moments_μB": {"Gd": 6.98}}, "without_it_on_the_same_k_points": {"sizes_of_spin_moments_μB": {"Gd": 7.01}}, "list_of_orders": [{"order": "the ground state's order (spins opposed in 2/3 of the Gd1–Gd1 pairs at 4.39 Å, 2/3 of the Gd2–Gd2 pairs at 4.39 Å, all of the Gd1–Gd2 pairs at 7.92 Å and all at 8.66 Å)", "energy_meV_per_magnetic_atom": -1.3}, {"order": "spins opposed in 2/3 of the Gd1–Gd1 pairs at 4.39 Å, 2/3 of the Gd2–Gd2 pairs at 4.39 Å, none of the Gd1–Gd2 pairs at 7.92 Å and all at 8.66 Å", "energy_meV_per_magnetic_atom": -1.3}, {"order": "spins opposed in 2/3 of the Gd1–Gd1 pairs at 4.39 Å, 2/3 of the Gd2–Gd2 pairs at 4.39 Å, all of the Gd1–Gd2 pairs at 7.92 Å and none at 8.66 Å", "energy_meV_per_magnetic_atom": -1.3}, {"order": "parallel spins", "energy_meV_per_magnetic_atom": 0}]}, "ground_state": {"method": "r²SCAN+rVV10", "program": "dft", "energy_above_hull_meV_per_atom": 30}, "notes_on_the_results": {"notes": ["By their coarse meshes of k-points, the list's energies can be several meV off.", "The magnetic order is undecided, since the lowest states are too close to rank with confidence. One of them has a net moment of 7.0 μB per formula unit, and the values are for another. Spins are opposed in 2/3 of the Gd1–Gd1 pairs at 4.39 Å and in 2/3 of the Gd2–Gd2 pairs at 4.39 Å. The spins form alternating (012) layers, 3.5 Å apart.", "This is the lowest state found from ten collinear starts. The list's distances and energies, per Gd, are from rougher runs with fewer k-points, on the structure relaxed from parallel spins. With the full k-points, and relaxed only where that promised a gain, this state lies 1.0 meV per Gd below parallel spins. Relaxing this order promised next to no gain, so its structure is the one to which the parallel start relaxed. The gap depends on the order: in r²SCAN+rVV10 and on the same k-points, another state, with a net moment of 7.0 μB per formula unit, has a gap that is 0.28 eV narrower. The list leaves out further states, from −1.3 up."]}}